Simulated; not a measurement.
{"formula": "CuCr2O5", "space_group": "C2/c", "property": "magnetic ground state among collinear orders", "method": {"name": "r²SCAN+U (U = 3 eV on Cu and 1 eV on Cr)", "program": "dft", "known_error": "On oxides and halides with a U in our tests, it told rightly whether a magnet has a net moment or is an antiferromagnet in 158 of 184, missed measured ordered moments by 0.3 μB on average, and gave an order to 10 of 11 that really have none. Its competing phases and elements may have used any of our builds. Put on one zero, their energies agreed within 0.13 meV per atom in nine of ten, but about one magnetic run in fifty ended in another state."}, "notes": ["The moments are spins alone, and a site's is that within a sphere whose radius is about 0.4 of its atom's shortest bond.", "A label such as O1 counts that element's sites, in the structure's order.", "In our tests on ten oxides and oxychlorides of divalent Cu, the gap in r²SCAN with a U missed measured ones by 0.4 eV on average, and was from 1.0 too narrow to 0.4 too wide."], "caution": "Some of these results are doubtful; see the notes after them.", "values": {"magnetic_order": "ferrimagnetic", "kind_of_order_is_decided_in_this_method": true, "net_moment_μB_per_formula_unit": 3.0, "magnetisation_T": 0.44, "site_moments_μB": {"Cu": -0.6, "Cr": 1.78, "O1": -0.34, "O2": -0.11, "O3": -0.13}, "list_of_orders": [{"order": "parallel spins on Cr with Cu opposed", "energy_meV_per_magnetic_atom": -59}, {"order": "parallel spins on Cu and Cr with the smaller Cu opposed", "energy_meV_per_magnetic_atom": -29}, {"order": "spins opposed in all of the Cr–Cr pairs at 2.95 Å, 3/4 of the Cr–Cu pairs at 2.96 Å, 3/4 at 3.46 Å and none of the Cr–Cr pairs at 3.46 Å", "energy_meV_per_magnetic_atom": -21}, {"order": "parallel spins", "energy_meV_per_magnetic_atom": 0}, {"order": "spins opposed in none of the Cr–Cr pairs at 2.95 Å, all of the Cr–Cu pairs at 2.96 Å, all at 3.46 Å and all of the Cr–Cr pairs at 3.46 Å", "energy_meV_per_magnetic_atom": 81}]}, "structure": {"cell": {"a": 10.276, "b": 4.888, "c": 6.99, "beta": 115.53}, "sites": [["Cu", "4a", 0, 0, 0], ["Cr", "8f", 0.1865, 0.4989, 0.3739], ["O", "4e", 0, 0.3946, 0.25], ["O", "8f", 0.1351, 0.1574, 0.9379], ["O", "8f", 0.1961, 0.3076, 0.6304]], "relaxed_in": "r²SCAN+U (U = 3 eV on Cu and 1 eV on Cr)", "starting_structure": "a calculated one from the Open Quantum Materials Database"}, "ground_state": {"method": "r²SCAN+U", "program": "dft", "energy_above_hull_meV_per_atom": 124}, "notes_on_the_results": {"notes": ["By their coarse meshes of k-points, the list's energies can be several meV off.", "Spins are opposed in all of the Cr–Cu pairs at 2.95 Å and in none of the Cr–Cr pairs at 2.96 Å. The pairs that O bridges at over 140° are Cr–O–Cu at 3.45 Å (140°), all opposed; and Cr–O–Cr at 3.46 Å (147°), all parallel.", "This is the lowest state found from 32 collinear starts. The list's distances and energies, per Cu or Cr atom, are from rougher runs with fewer k-points, on the structure relaxed from parallel spins. With the two compared states relaxed and with the full k-points, the best other state whose large spins aren't parallel lies 37 meV per Cu or Cr atom higher. The list leaves out further states, from −15.5 up.", "The electrons with a U may settle in several states, and this is the lowest that a search found in this cell."]}}